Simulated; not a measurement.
{"formula": "InSe2", "space_group": "C2/m", "property": "orbital make-up of the electronic states", "method": {"name": "r²SCAN+rVV10, with Löwdin's projections of the states", "program": "our DFT code", "known_error": "In our tests on 61 crystals, our DFT code and VASP agreed within 0.05 eV on a centre and 1 point on a share nine times in ten, but another choice of orbitals often changes a share by 10 to 60% of itself, and typically moves a centre by 0.1 eV, or by 0.3 for an early metal's d and 0.7 for a metal's p."}, "notes": ["Our DFT code projects the states on free atoms' orbitals, made orthogonal by Löwdin's method, and our own script averages over energy, so counts and shares are approximate.", "A shell's centre is the mean energy of the middle 80% of its filled states, over all its element's atoms, and its marks are the means around their 10% and 90% points. Its count includes its share of the bonds, so a formally empty shell has one too.", "Energies are from the valence-band top, and states are counted down to −17 eV. A shell may have gaps between its marks, so its centre is a mean and needn't be a level. Weight in a distant band can pull a mark far out, and the centre too.", "The shares of the highest filled and the lowest empty state are means over any states that are degenerate with them. Those within 0.3 eV can differ, since a flatter band nearby can outweigh that state.", "The rest of the states lies in shells that aren't named, such as most elements' outer s, or in no orbital, as between the atoms.", "These states are calculated without spin–orbit coupling, which would split In 5p and Se 4p."], "caution": "The crystal's structure or ground state is in some doubt; see the notes after the results.", "values": {"filled_shells": {"In 5s": {"electrons_per_atom": 1.0, "centre_eV": -6.04, "lower_mark_eV": -11.6, "upper_mark_eV": -3.5}, "In 5p": {"electrons_per_atom": 1.6, "centre_eV": null, "lower_mark_eV": null, "upper_mark_eV": -1.7}, "Se 4p": {"electrons_per_atom": 4.4, "centre_eV": -2.79, "lower_mark_eV": -5.8, "upper_mark_eV": -0.8}}, "shares_within_0.3_eV_of_the_valence_band_top_percent": {"Se 4p": 96, "In 5p": 2, "the rest": 2}, "shares_within_0.3_eV_of_the_conduction_band_bottom_percent": {"Se 4p": 57, "In 5s": 23, "In 5p": 6, "the rest": 14}, "shares_of_the_highest_filled_state_percent": {"Se 4p": 98, "the rest": 2}, "shares_of_the_lowest_empty_state_percent": {"Se 4p": 52, "In 5s": 28, "In 5p": 3, "the rest": 16}}, "structure": {"cell": {"a": 7.285, "b": 3.909, "c": 11.072, "beta": 96.51}, "sites": [["In", "4i", 0.0213, 0, 0.2512], ["Se", "4i", 0.3174, 0, 0.866], ["Se", "4i", 0.4055, 0, 0.4062]], "relaxed_in": "r²SCAN+rVV10", "starting_structure": "a calculated one from the Alexandria database"}, "ground_state": {"method": "r²SCAN+rVV10", "program": "our DFT code", "energy_above_hull_meV_per_atom": 49, "magnetic_order": "none"}, "notes_on_the_results": {"notes": ["Part of In 5p lies far down, among the s bands, which pull its lower mark down to −13.7 eV, and can pull its centre too, which comes out at −5.74 eV, so neither is given as a value.", "The remaining notes are on the crystal's structure and ground state.", "In r²SCAN+rVV10, a gap as narrow as this crystal's is often half the real one, or less."]}, "run_times": {"this_property": ["Our DFT code, r²SCAN+rVV10 single point with density of states (6 atoms, 243 k-points, 1,280-point k-mesh for the density of states): 16 s on 16 vCPUs (AMD EPYC)."]}}